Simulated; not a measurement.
{"formula": "Sr2Ir3PtSb4", "space_group": "P-4m2", "property": "orbital make-up of the electronic states", "method": {"name": "r²SCAN, with Löwdin's projections of the states", "program": "our DFT code", "known_error": "In our tests on 61 crystals, our DFT code and VASP agreed within 0.05 eV on a centre and 1 point on a share nine times in ten, but another choice of orbitals often changes a share by 10 to 60% of itself, and typically moves a centre by 0.1 eV, or by 0.3 for an early metal's d and 0.7 for a metal's p."}, "notes": ["Our DFT code projects the states on free atoms' orbitals, made orthogonal by Löwdin's method, and our own script averages over energy, so counts and shares are approximate.", "A shell's centre is the mean energy of the middle 80% of its filled states, over all its element's atoms, and its marks are the means around their 10% and 90% points. Its count includes its share of the bonds, so a formally empty shell has one too.", "Energies are from the Fermi level, and states are counted down to −12 eV, or −17 for Sb 5s and Sb 5p. A shell may have gaps between its marks, so its centre is a mean and needn't be a level. Weight in a distant band can pull a mark far out, and the centre too.", "Densities of states are of both spins, and are converged to about 5%, except beside narrow peaks and in dips. Those at the Fermi level are averaged over about 0.1 eV, so beside a steep edge they take in its tail.", "The rest of the states lies in shells that aren't named, such as most elements' outer s, or in no orbital, as between the atoms. Most metals' empty p shells aren't projected on, so their neighbours' counts and shares take in part of that weight.", "The empty d shell of Sr is projected on for the shares, and not for the counts.", "The d shell of Sr is wide enough to take in part of the neighbours' states, so its weight at the Fermi level can be too high.", "These states are calculated without spin–orbit coupling, which would split Ir 5d, Pt 5d and Sb 5p."], "structure": {"cell": {"a": 4.661, "c": 10.35}, "sites": [["Sr", "2g", 0, 0.5, 0.2489], ["Ir", "1a", 0, 0, 0], ["Ir", "2g", 0, 0.5, 0.6194], ["Pt", "1b", 0.5, 0.5, 0], ["Sb", "1c", 0.5, 0.5, 0.5], ["Sb", "1d", 0, 0, 0.5], ["Sb", "2g", 0, 0.5, 0.8716]], "relaxed_in": "r²SCAN", "starting_structure": "a calculated one from the Alexandria database"}, "values": {"filled_shells": {"Ir 5d": {"electrons_per_atom": 8.3, "centre_eV": -2.71, "lower_mark_eV": -4.9, "upper_mark_eV": -0.9}, "Pt 5d": {"electrons_per_atom": 9.2, "centre_eV": -3.55, "lower_mark_eV": -5.2, "upper_mark_eV": -1.7}, "Sb 5s": {"electrons_per_atom": 1.6, "centre_eV": -10.28, "lower_mark_eV": -11.6, "upper_mark_eV": -4.8}, "Sb 5p": {"electrons_per_atom": 3.5, "centre_eV": -4.08, "lower_mark_eV": -6.3, "upper_mark_eV": -0.8}}, "states_at_the_fermi_level_per_eV_per_atom": 0.46, "mean_states_per_eV_per_atom_in_ranges_from_the_fermi_level": {"−1.5 to 0 eV": 0.59, "−0.3 to 0 eV": 0.55, "0 to 0.3 eV": 0.43, "0 to 1.5 eV": 0.38}, "shares_at_the_fermi_level_percent": {"Ir 5d": 37, "Sb 5p": 29, "Sr 4d": 15, "Pt 5d": 8, "Sb 5s": 2, "the rest": 9}, "states_at_the_fermi_level_per_eV_per_atom_of_its_element": {"Sr 4d": 0.34, "Ir 5d": 0.57, "Pt 5d": 0.39, "Sb 5s": 0.028, "Sb 5p": 0.34}}, "ground_state": {"method": "r²SCAN", "program": "our DFT code", "energy_above_hull_meV_per_atom": 54, "magnetic_order": "none"}, "notes_on_the_results": {"notes": ["Within 1.5 eV of the Fermi level the density of states, per eV and atom and averaged over about 0.1 eV, is highest (0.77) at −0.45 eV. Within 1.5 eV of the Fermi level it is lowest (0.20) at +1.40 eV."]}, "run_times": {"this_property": ["Our DFT code, r²SCAN single point with density of states, 2 runs (10 atoms, 256 k-points, 1,372-point k-mesh for the density of states): 35 to 46 s each on 16 vCPUs (AMD EPYC).", "Of these, the runs added for the analysis of the shells (methods run: r²SCAN) used 9.3 vCPU-minutes.", "Of these, the runs added for the analysis of the Fermi level (methods run: r²SCAN) used 12 vCPU-minutes.", "A calculation may also rest on runs that weren't added for it."]}}